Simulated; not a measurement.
{"material": "amorphous SiO₂/largely crystalline HfO₂ with an oxide layer of 50% Ce and 50% Yb, at 3.6×10¹⁴ cations/cm²", "family": "thinner and thicker dipole layers between amorphous silica and largely crystalline hafnia", "design": {"dopant": "Ce", "codopant": "Yb", "share": 50, "cations": 4}, "added_cations_1e14_per_cm2": {"Ce": 1.81, "Yb": 1.81}, "method": "Learned potentials made this structure. NEP89 quenched the two films, and PET-MAD relaxed them, and then, with every mass set to 25 u, melted the middle of the stack at 5000 K, held it at 3200 K for 4.5 ps, cooled it to 1400 K in 9 ps and then to 100 K, and relaxed it. r²SCAN in VASP at 420 eV (PAW, Γ point, dipole correction) then relaxed it for up to 12 steps, towards 0.12 eV/Å. Atoms tagged 0 stayed where the potentials put them, and those tagged 2 moved as one body. A threshold shift is the vacuum step of a blank, which is the same stack with a layer of HfO₂, less this stack's. The learned potential is poor for open 4f shells, so it melted Lu in place of Yb, and only the DFT relaxation tells the two apart. There Yb is trivalent, with its 4f electrons held in the core, so their levels are left out of the gap. Our DFT code has no PAW file of Eu, Gd or Yb with 4f in the core, so VASP calculated these cells. The undoped ones are our DFT code's. The blank's layer has as many cations as this one. What HSE06 adds to the blank is taken from a blank with eight. No cell was tested for whether bonds still join the silica to the hafnia.", "check_against_measurements": "At this dose the method failed its check. With La, Al and Y, mean shifts from the blank were 0.165 V off, where predicting no shift gives 0.166, though the three came out in the measured order. From the stack with no layer, which wasn't the check's zero, they were 0.05 V off. The measured values were interpolated or scaled from other doses, and the other elements and quantities are unchecked at this one. No measured shift was compared for Ce. No measured shift was compared for Yb.", "limits": "There is no silicon channel, gate metal or fixed charge, and the layer was put at the interface by hand. The potentials have no explicit long-range electrostatics. PET-MAD's energies favour large dipoles more than r²SCAN's do, so it probably exaggerates differences between layers. The slab's free faces can set its gap. The melt's height is fixed by an assumed volume for each oxide, which the added thickness mostly repeats.", "note": "This is one small glass. Its step scatters from glass to glass by 0.6 to 1.2 V, depending on the layer, so only the mean of many is a prediction. A state's shares are of its weight inside VASP's PAW spheres, and another division would give other shares.", "zero_of_the_shifts": "The blank only adds HfO₂ to HfO₂, which should shift nothing, yet its vacuum step lies 0.21 ± 0.05 V from that of the stack with no layer, for an unknown cause. So the zero of these shifts is unsure by about that much, and those from the blank were mostly more negative than the measured ones.", "threshold_shift_of_all_cells_V": {"mean": -0.228, "standard_error": 0.074, "cells": 122, "mean_from_the_stack_with_no_layer": -0.015}, "r2SCAN": {"vacuum_step_hafnia_less_silica_eV": -2.353, "slab_gap_eV": 0.285, "highest_filled_state_shares": {"O": 0.95, "Si": 0.01, "Hf": 0.0, "Yb": 0.04, "Ce": 0.0}, "lowest_empty_state_shares": {"O": 0.02, "Si": 0.0, "Hf": 0.0, "Yb": 0.0, "Ce": 0.97}, "threshold_shift_V": 0.478, "largest_force_left_eV_per_angstrom": 0.225, "dopants": {"Ce": {"effective_coordination_number": 5.24, "oxygen_bond_angstrom": 2.286, "share_of_its_oxygens_on_Si": 0.27, "share_of_its_oxygens_on_Hf": 0.82}, "Yb": {"effective_coordination_number": 4.2, "oxygen_bond_angstrom": 2.194, "share_of_its_oxygens_on_Si": 0.67, "share_of_its_oxygens_on_Hf": 0.44}}, "Si_O_Si_bridges": 41, "oxygens_on_one_Si": 15, "O_O_bonds": 0}, "structure_from_the_learned_potentials": {"cell_angstrom": [10.5, 10.5, 28.0], "elements": "O Si Si Si O O O Si O O O Si Si O Si O Si Si Si O Si O O Si O O O Si Si O O O O O Si O O Si O O Si O O O O Si O O Si O O O O Si O Si O O O Si Si O O Si O O O O O O O O Hf O O Hf O O O O Hf O O Hf Hf O Hf O O O Hf O Hf O O O O O Hf O Hf O O O Hf O O Hf O O Hf Hf O O Hf O O O O Hf Hf O O O O Hf O Hf O O Hf O O O Hf O O O Hf O Hf O O Hf O O Yb O Yb O Ce O Ce O O", "tags": "11100011111001000110111001011001110001011000001100101011000001110010000121212211121221122211111221212111221211112122221122111122221211222222112111111111111", "positions_angstrom": [[3.595, 1.341, 10.602], [3.986, 1.965, 12.051], [6.704, 6.96, 9.086], [1.159, 3.825, 5.944], [6.919, 7.622, 5.96], [6.469, 1.469, 6.181], [0.036, 4.52, 10.029], [0.809, 5.752, 10.857], [9.531, 10.144, 15.224], [9.791, 0.608, 10.127], [7.685, 1.969, 10.845], [8.874, 3.632, 6.269], [10.361, 4.846, 8.445], [4.64, 3.587, 15.194], [3.841, 4.795, 5.748], [1.033, 4.197, 7.531], [7.846, 0.888, 6.858], [8.159, 0.665, 10.004], [7.173, 2.136, 12.399], [4.77, 3.497, 5.349], [6.05, 9.021, 11.193], [7.241, 9.995, 10.664], [4.516, 9.551, 11.065], [8.081, 8.376, 6.843], [1.217, 0.791, 8.181], [2.412, 5.787, 10.698], [1.856, 8.238, 7.361], [9.278, 2.445, 14.485], [0.566, 10.406, 9.4], [8.982, 2.022, 6.563], [10.392, 9.069, 8.813], [0.093, 7.196, 10.939], [7.243, 5.599, 9.711], [3.83, 0.87, 13.245], [2.26, 1.358, 7.078], [3.602, 4.779, 7.347], [3.718, 9.927, 8.571], [0.512, 0.327, 15.354], [2.317, 4.683, 5.155], [9.14, 9.957, 18.145], [3.412, 10.302, 10.138], [7.567, 8.204, 8.403], [1.594, 2.268, 5.929], [10.159, 4.002, 5.318], [4.715, 6.122, 5.426], [6.066, 3.047, 6.232], [5.986, 7.64, 10.377], [5.523, 2.553, 11.944], [0.318, 7.854, 7.837], [0.245, 6.421, 8.611], [1.816, 9.998, 10.376], [8.157, 9.908, 6.302], [1.736, 10.284, 14.441], [4.162, 3.597, 8.289], [1.069, 0.2, 16.873], [8.18, 4.875, 13.631], [7.372, 3.883, 5.708], [3.384, 2.216, 7.89], [7.768, 0.681, 8.444], [3.17, 9.232, 7.195], [5.41, 7.195, 6.436], [4.348, 4.027, 9.817], [6.485, 8.761, 12.732], [3.39, 10.318, 14.443], [5.585, 6.609, 7.951], [2.811, 0.039, 6.302], [6.603, 0.984, 13.485], [9.612, 7.793, 6.716], [8.996, 4.578, 7.592], [4.389, 8.449, 6.504], [5.712, 3.369, 7.804], [1.891, 6.599, 16.802], [4.102, 0.022, 22.416], [5.117, 6.517, 16.334], [5.575, 0.024, 21.031], [5.491, 3.512, 18.821], [2.81, 8.78, 22.788], [8.095, 7.022, 20.837], [7.204, 8.802, 15.207], [10.364, 6.954, 14.73], [0.398, 10.48, 18.657], [8.098, 3.523, 20.838], [2.535, 5.469, 14.541], [4.102, 3.523, 22.419], [6.686, 5.276, 21.322], [3.954, 8.15, 18.444], [2.93, 5.149, 12.536], [5.57, 7.024, 21.029], [0.003, 1.772, 22.839], [0.003, 8.774, 22.841], [3.707, 5.025, 16.101], [4.839, 5.858, 12.677], [7.773, 5.169, 16.831], [6.23, 1.706, 19.278], [6.518, 5.314, 19.143], [2.849, 0.024, 20.83], [5.25, 8.772, 22.844], [7.477, 7.094, 17.383], [9.354, 3.523, 22.419], [4.032, 0.524, 15.794], [1.436, 5.277, 21.317], [6.338, 0.165, 17.081], [3.999, 5.083, 18.286], [3.909, 2.344, 18.302], [1.44, 1.775, 21.316], [0.318, 7.026, 21.026], [6.409, 8.802, 18.92], [6.69, 1.773, 21.324], [9.532, 4.081, 14.185], [6.493, 3.622, 17.161], [8.052, 9.971, 13.78], [0.669, 5.478, 15.636], [5.574, 3.524, 21.032], [9.672, 4.957, 16.883], [1.439, 8.776, 21.314], [0.323, 0.025, 21.025], [0.001, 5.274, 22.842], [5.248, 5.274, 22.845], [1.997, 3.94, 16.694], [2.223, 3.469, 18.576], [9.352, 7.024, 22.418], [8.1, 0.017, 20.838], [7.342, 5.408, 14.917], [8.819, 1.66, 13.115], [9.314, 9.097, 12.646], [7.667, 9.158, 17.171], [2.847, 3.526, 20.835], [9.357, 0.021, 22.418], [8.061, 5.276, 22.792], [8.063, 1.776, 22.793], [9.964, 7.278, 12.793], [2.807, 5.279, 22.788], [0.207, 1.916, 15.024], [1.502, 5.261, 19.231], [6.688, 8.774, 21.322], [2.843, 7.033, 20.832], [0.322, 3.526, 21.026], [2.811, 1.776, 22.787], [4.099, 7.025, 22.417], [5.251, 1.773, 22.844], [2.277, 7.069, 18.647], [1.183, 1.825, 19.167], [8.061, 8.773, 22.795], [5.579, 6.948, 18.31], [7.352, 3.788, 12.739], [8.007, 2.374, 15.471], [5.882, 4.711, 11.043], [3.059, 3.234, 12.396], [5.541, 7.498, 14.194], [0.794, 5.45, 12.515], [4.846, 0.067, 18.615], [1.28, 8.748, 19.154], [5.784, 1.89, 15.526], [8.356, 6.144, 12.682], [3.988, 8.834, 14.27]]}, "structure_after_r2SCAN": {"cell_angstrom": [10.5, 10.5, 28.0], "elements": "O Si Si Si O O O Si O O O Si Si O Si O Si Si Si O Si O O Si O O O Si Si O O O O O Si O O Si O O Si O O O O Si O O Si O O O O Si O Si O O O Si Si O O Si O O O O O O O O Hf O O Hf O O O O Hf O O Hf Hf O Hf O O O Hf O Hf O O O O O Hf O Hf O O O Hf O O Hf O O Hf Hf O O Hf O O O O Hf Hf O O O O Hf O Hf O O Hf O O O Hf O O O Hf O Hf O O Hf O O Yb O Yb O Ce O Ce O O", "tags": "11100011111001000110111001011001110001011000001100101011000001110010000121212211121221122211111221212111221211112122221122111122221211222222112111111111111", "positions_angstrom": [[3.47, 1.367, 10.598], [3.83, 2.041, 12.02], [6.68, 6.983, 9.09], [1.159, 3.825, 5.944], [6.919, 7.622, 5.96], [6.469, 1.469, 6.181], [-0.06, 4.507, 10.028], [0.582, 5.809, 10.838], [9.358, 10.216, 15.122], [9.744, 0.613, 10.139], [7.571, 1.975, 10.85], [8.874, 3.632, 6.269], [10.361, 4.846, 8.445], [4.269, 3.654, 15.294], [3.841, 4.795, 5.748], [1.033, 4.197, 7.531], [7.846, 0.888, 6.858], [8.11, 0.677, 10.011], [7.007, 2.156, 12.379], [4.77, 3.497, 5.349], [5.968, 9.05, 11.193], [7.186, 10.012, 10.702], [4.452, 9.616, 11.084], [8.081, 8.376, 6.843], [1.217, 0.791, 8.181], [2.196, 5.911, 10.759], [1.856, 8.238, 7.361], [9.037, 2.466, 14.518], [0.527, 10.423, 9.392], [8.982, 2.022, 6.563], [10.392, 9.069, 8.813], [-0.273, 7.175, 10.895], [7.175, 5.634, 9.79], [3.687, 1.02, 13.311], [2.26, 1.358, 7.078], [3.602, 4.779, 7.347], [3.718, 9.927, 8.571], [0.302, 0.405, 15.343], [2.317, 4.683, 5.155], [8.702, 10.055, 18.024], [3.351, 10.32, 10.118], [7.567, 8.204, 8.403], [1.594, 2.268, 5.929], [10.159, 4.002, 5.318], [4.715, 6.122, 5.426], [6.066, 3.047, 6.232], [5.905, 7.684, 10.353], [5.374, 2.587, 11.93], [0.318, 7.854, 7.837], [0.245, 6.421, 8.611], [1.77, 9.992, 10.375], [8.157, 9.908, 6.302], [1.532, 10.406, 14.419], [4.162, 3.597, 8.289], [0.792, 0.231, 16.884], [7.848, 4.913, 13.755], [7.372, 3.883, 5.708], [3.384, 2.216, 7.89], [7.768, 0.681, 8.444], [3.17, 9.232, 7.195], [5.41, 7.195, 6.436], [4.298, 4.075, 9.816], [6.315, 8.762, 12.756], [3.17, 10.429, 14.445], [5.585, 6.609, 7.951], [2.811, 0.039, 6.302], [6.423, 1.001, 13.467], [9.612, 7.793, 6.716], [8.996, 4.578, 7.592], [4.389, 8.449, 6.504], [5.712, 3.369, 7.804], [1.473, 6.597, 16.768], [3.482, 0.075, 22.352], [4.651, 6.591, 16.325], [4.955, 0.076, 20.967], [5.001, 3.566, 18.754], [2.19, 8.832, 22.724], [7.475, 7.074, 20.772], [6.921, 8.908, 15.262], [9.976, 6.938, 14.702], [-0.061, 10.551, 18.592], [7.478, 3.575, 20.774], [2.122, 5.467, 14.521], [3.482, 3.576, 22.354], [6.066, 5.328, 21.258], [3.416, 8.159, 18.414], [2.672, 5.217, 12.567], [4.95, 7.076, 20.964], [-0.617, 1.825, 22.775], [-0.617, 8.827, 22.777], [3.243, 5.102, 16.101], [4.557, 5.943, 12.754], [7.371, 5.22, 16.995], [5.674, 1.741, 19.219], [6.008, 5.355, 19.09], [2.229, 0.076, 20.766], [4.63, 8.824, 22.78], [6.988, 7.152, 17.43], [8.734, 3.575, 22.355], [3.737, 0.606, 15.854], [0.816, 5.33, 21.253], [5.928, 0.282, 17.077], [3.522, 5.087, 18.265], [3.394, 2.376, 18.316], [0.82, 1.827, 21.251], [-0.302, 7.079, 20.962], [5.828, 8.892, 18.865], [6.07, 1.826, 21.26], [9.234, 4.131, 14.269], [6.137, 3.603, 17.178], [7.855, 9.986, 13.793], [0.239, 5.463, 15.615], [4.954, 3.576, 20.968], [9.258, 5.025, 16.931], [0.819, 8.828, 21.25], [-0.297, 0.077, 20.961], [-0.619, 5.327, 22.777], [4.628, 5.327, 22.78], [1.561, 3.972, 16.668], [1.713, 3.531, 18.554], [8.732, 7.076, 22.354], [7.48, 0.07, 20.774], [7.006, 5.389, 15.057], [8.632, 1.714, 13.122], [9.083, 9.083, 12.662], [7.177, 9.201, 17.23], [2.227, 3.578, 20.77], [8.737, 0.073, 22.354], [7.441, 5.328, 22.728], [7.443, 1.828, 22.729], [9.621, 7.237, 12.752], [2.187, 5.332, 22.724], [-0.016, 2.007, 15.067], [0.974, 5.314, 19.183], [6.068, 8.826, 21.258], [2.223, 7.085, 20.768], [-0.298, 3.578, 20.962], [2.191, 1.829, 22.723], [3.479, 7.078, 22.353], [4.631, 1.826, 22.78], [1.731, 7.133, 18.608], [0.634, 1.909, 19.116], [7.441, 8.825, 22.73], [5.052, 7.003, 18.28], [7.103, 3.788, 12.848], [7.754, 2.335, 15.494], [5.737, 4.825, 11.076], [2.908, 3.321, 12.344], [5.283, 7.552, 14.193], [0.513, 5.498, 12.498], [4.321, 0.188, 18.436], [0.712, 8.787, 19.103], [5.513, 1.99, 15.398], [7.955, 6.174, 12.782], [3.783, 8.956, 14.277]]}, "run_times": ["melt and quench of 2 cells with the learned potential PET-MAD, 64 runs (155 atoms): 1,972 to 4,486 s each on 4 vCPUs (AMD EPYC, Intel Xeon).", "r²SCAN relaxation in VASP, 128 runs (155 atoms): 1,279 to 12,850 s each on 16 vCPUs (AMD EPYC, Intel Xeon).", "HSE06 single point in VASP, 4 runs (155 atoms): 1,274 to 2,523 s each on 16 vCPUs (AMD EPYC, Intel Xeon)."]}